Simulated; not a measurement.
{"formula": "FeSi2", "space_group": "Cmce", "property": "point defect", "of": {"defect": "In on Si's site", "site": ["Si", "16g", 0.1282, 0.2265, 0.4506]}, "method": {"name": "r²SCAN supercell at one k-point, searched from several starting structures in PBEsol, corrected for its size, and set against HSE06's band edges, with the energies of the states that are stable or nearly so from a larger supercell of 144 atoms", "program": "VASP 6.6.1, with our DFT code for the band edges and the permittivity, and pydefect 0.10.1 for the correction", "known_error": "Twenty-four acceptors' levels were 0.26 eV from measured ones on average, and mostly too deep; formation energies were 0.5 eV off for Schottky and Frenkel pairs, nearly all in halides, and a like calculation of neutral oxygen vacancies was 0.8 eV off; those tests had no larger supercell, with which 21 acceptors' error fell from 0.22 to 0.16 eV."}, "notes": ["The remaining notes are on the crystal's structure and ground state.", "In an intermetallic compound, boride, carbide or silicide of a transition metal, the gap in r²SCAN can be too wide as well as too narrow."], "caution": "Some of these results are doubtful; see the notes after them.", "values": {"host_band_gap_eV": 1.6, "stable_charges": [0, -1], "transition_levels": [{"charges": "0/-1", "above_valence_band_eV": 0.36, "below_conduction_band_eV": 1.23}], "formation_energy_with_fermi_level_at_valence_band_top_eV": {"+2": 3.23, "+1": 2.78, "0": 2.61, "-1": 2.97}, "formation_energy_with_fermi_level_in_mid_gap_eV": 2.17, "growth_for_these_energies": {"favours_the_defect": "most", "chemical_potentials_from_elements_at_0_K_eV": {"In": 0.0, "Si": -0.3}, "in_equilibrium_with": ["elemental In", "solid FeSi from the Materials Project"]}, "unpaired_electrons": {"0": 1, "-1": 0}, "capture_of_a_carrier": {"charge_before": 0, "captures": "electron", "zero_phonon_line_eV": 1.23, "relaxation_energy_eV": 0.2, "mean_phonon_energy_meV": 46, "huang_rhys_factor": 4.3, "classical_barrier_to_nonradiative_capture_eV": 1.37, "emission_peak_if_radiative_eV": 1.04, "emission_width_at_300_K_eV": 0.26}}, "structure": {"cell": {"a": 9.815, "b": 7.704, "c": 7.755}, "sites": [["Fe", "8d", 0.2168, 0, 0], ["Fe", "8f", 0, 0.1932, 0.1878], ["Si", "16g", 0.1267, 0.0444, 0.727], ["Si", "16g", 0.1282, 0.2265, 0.4506]], "relaxed_in": "r²SCAN", "starting_structure": "a measured one from the Crystallography Open Database"}, "ground_state": {"method": "r²SCAN", "program": "our DFT code", "energy_above_hull_meV_per_atom": 0, "magnetic_order": "none"}, "notes_on_the_results": {"notes": ["Charges from +3 to −1 were calculated, in a supercell of 72 atoms whose images lie 9.8 Å apart. There, at one mean-value k-point, away from Γ, VASP relaxed 33 defect structures with PBEsol, and then, with r²SCAN, the best at each charge that the defect held. A relaxation stops, often at its first step in the second functional, once it is predicted to gain under 4 meV more in the first or 8 meV in the second, and that gain is counted. One that runs out of steps may have up to 50 meV left. The size correction (after Kumagai and Oba) uses a static permittivity of 38 to 40 by axis. Each of two sites of Si had its own search through the charges. The numbers here are for the site Si2, on which the defect costs least in r²SCAN, to within 0.05 eV, at a charge of 0.", "Aligned by the mean electrostatic potential, HSE06's valence-band top lies 0.30 eV below r²SCAN's, and its conduction-band bottom 0.38 eV above r²SCAN's, whose gap is 0.92 eV with the supercell's settings. Unless it is said below, a deep level stays put while those edges move, so its depth changes by that edge's shift.", "With r²SCAN, VASP also relaxed the states that are stable or nearly so in a larger supercell, of 144 atoms whose images lie 12.5 Å apart, and corrected them likewise. That changed their energies by −0.05 eV at +1, +0.01 eV at 0 and 0.00 eV at −1. The results include those changes, while the structures, the relaxation that follows a capture and any other state's energy are the first cell's. Counting from the valence-band top, the first cell alone gave (0/−1) at 0.37 eV.", "No positive state was found to be stable in the gap (though the crossing (+1/0) lies only 0.17 eV inside the valence band).", "At a charge of −1, it has 4 Fe at 2.47 to 2.52 Å and 5 Si at 2.54 to 2.64 Å, where Si had 4 Fe at 2.31 to 2.41 Å and 5 Si at 2.47 to 2.56 Å. At a charge of 0, with one unpaired electron and 71% of the atoms' spin on one Fe, it has 4 Fe at 2.46 to 2.52 Å and 5 Si at 2.56 to 2.64 Å, where Si had 4 Fe at 2.31 to 2.41 Å and 5 Si at 2.47 to 2.56 Å.", "At a charge of 0 the defect can capture an electron from the conduction-band bottom, which frees 1.23 eV. The atoms then move, by 1.0 amu^½ Å in mass-weighted distance, and give 0.20 eV to phonons, so the emission peaks at 1.04 eV. Of that relaxation, 0.04 eV is the correction for the cell's size, mostly for the ions' polarisation beyond it. The motion and its forces are only those within the cell. By the forces that set off that motion, the phonons' mean energy is 46 meV, and so the Huang–Rhys factor is 4.3. That makes the band 0.22 eV wide at half its height in the cold, and 0.26 eV at 300 K. The two states' parabolas cross 1.4 eV up, which is the classical barrier to capture without light. Any error in HSE06's gap passes into these energies. Stiff modes rule the phonons' mean energy, so the Huang–Rhys factor is a lower bound. In our tests in GaN, this method's emission peaks were 0.15 to 0.9 eV too low.", "The levels on the other site are only for information, and are from r²SCAN's energies in the first supercell, counted from HSE06's valence-band top. On Si1 it costs 0.13 eV more in mid-gap, and has (+1/0) at 0.28 eV; (0/−1) at 0.36 eV.", "With the Fermi level at the valence-band top, the formation energy is 4.29 eV at a charge of +3. By these runs that charge is never stable, and in a larger cell the defect may not keep it.", "At a charge of +2 and +1, where it isn't stable, the last carriers may be the band's own, which only so small a cell holds near the defect. Only the nearest neighbours are listed, so longer bonds may be left out. An element's sites are numbered in the order in which the structure lists them. HSE06 may make the gap of a non-magnetic compound of Fe far too wide, as it does pyrite's by over 1 eV, so levels may lie nearer one edge or both than is given. The edges' error also passes into the formation energies of charged states, and of those with a shallow or localised carrier."]}, "run_times": {"this_property": ["Our DFT code, r²SCAN single point (24 atoms, 36 k-points): 13 s on 4 vCPUs (AMD EPYC).", "Our DFT code, HSE06 single point with band energies (24 atoms, 64 k-points, bands at 4 k-points): 3.9 min on 16 vCPUs (AMD EPYC).", "Our DFT code, r²SCAN single point with band energies (24 atoms, 64 k-points, bands at 4 k-points): 18 s on 4 vCPUs (AMD EPYC).", "Our DFT code, r²SCAN DFPT Γ-point phonons, permittivity and Born charges with their ground state (24 atoms, 72 k-points, further k-points of its own for the field's response): 91 s on 16 vCPUs (AMD EPYC).", "pydefect, finite-size charge corrections, 62 runs: 2 to 4 s each on 4 vCPUs, summing to 2.6 min.", "Its runs, timed or not, include those on the perfect crystal, and any on an element, but not those behind its hull of competing phases."]}}